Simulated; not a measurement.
{"formula": "K4Sr(CN2)3", "space_group": "Im-3m", "property": "relaxed structure and formation energy", "method": {"name": "r²SCAN", "program": "dft", "known_error": "On compounds other than oxides and halides in our tests, it missed measured formation enthalpies by 0.06 eV per atom and volumes by 1.6% on average. Its competing phases and elements may have used any of our builds. Put on one zero, their energies agreed within 0.13 meV per atom in nine of ten, but about one magnetic run in fifty ended in another state."}, "notes": ["A learned potential took the relaxation's first steps, and DFT finished it. No distortion of lower symmetry was looked for, except any that an order of spins or orbitals brings, so the crystal may be unstable against one.", "The hull is built from a list of measured and predicted phases of these elements, in the same method. Most of those were relaxed by a learned potential and then loosely by DFT, which in a few left the potential's cell as it was.", "Our list of phases has no other structure of this formula, so none was compared.", "The gap in r²SCAN is typically 20 to 30% too narrow, by our tests."], "structure": {"cell": {"a": 7.778}, "sites": [["K", "8c", 0.25, 0.25, 0.25], ["Sr", "2a", 0, 0, 0], ["C", "6b", 0, 0.5, 0.5], ["N", "12e", 0.3411, 0, 0]], "relaxed_in": "r²SCAN", "before_relaxation": {"source": "a calculated one, made by putting other elements into a structure from the Materials Project or the Crystallography Open Database and relaxing it with the learned potential PET-OMat", "space_group": "Im-3m", "cell": {"a": 7.874}, "sites": [["K", "8c", 0.25, 0.25, 0.25], ["Sr", "2a", 0, 0, 0], ["C", "6b", 0, 0.5, 0.5], ["N", "12e", 0.3416, 0, 0]]}}, "values": {"formation_energy_eV_per_atom": -0.702, "energy_above_hull_meV_per_atom": 5, "cohesive_energy_eV_per_atom": 4.76, "band_gap_eV": 3.95, "gap_is_direct": false, "least_direct_gap_eV": 4.28, "density_g_per_cm3": 2.57, "volume_Å3_per_atom": 16.81, "magnetic_order": "none", "dimensions_of_bonding": 3, "is_polar": false, "nearest_neighbours_Å": {"C–N": 1.24, "Sr–N": 2.65, "K–N": 2.84}, "neighbours": {"K": "6 N at 2.84 Å [KN₆ octahedron, angles 83 to 97°]", "Sr": "6 N at 2.65 Å [SrN₆ octahedron]", "C": "2 N at 1.24 Å (180° apart)", "N": "1 C at 1.24 Å, 1 Sr at 2.65 Å and 4 K at 2.84 Å"}, "shortest_distances_of_other_pairs_Å": {"K–Sr": 3.37, "K–K": 3.89}, "lowest_mixture_of_other_formulas": [{"formula": "K2CN2", "space_group": "C2/m", "share_of_atoms": 0.714, "formation_energy_eV_per_atom": -0.598, "structure_is_from": "the Materials Project"}, {"formula": "SrCN2", "space_group": "Pnma", "share_of_atoms": 0.286, "formation_energy_eV_per_atom": -0.982, "structure_is_from": "the Materials Project"}], "energy_above_that_mixture_meV_per_atom": 5}, "notes_on_the_results": {"notes": ["The formation energy is relative to bcc K, fcc Sr (ferromagnetic in r²SCAN, unlike the real metal; the moments lower that metal by about 8 meV per Sr atom), graphite and N₂ molecules.", "No moments survive from a start with parallel spins.", "The band gap is indirect, from H to Γ. The least direct gap lies at Γ."]}, "run_times": {"relaxation_and_ground_state": ["The learned potential PET-MAD, first guess at the structure, which DFT may not use (14 atoms): 13 s on 4 vCPUs (AMD EPYC).", "r²SCAN single point, 2 runs (14 atoms): 9 s (6×6×6 k-mesh) and 10 s (32 k-points, spin-polarised) on 4 vCPUs (Intel Xeon).", "r²SCAN relaxation (14 atoms, 32 k-points, 5 steps): 12 s on 4 vCPUs (Intel Xeon).", "r²SCAN single point with band energies, 2 runs (14 atoms, 32 k-points): 5 s (bands at 4 k-points) and 9 s (bands at 19 k-points) on 4 vCPUs (Intel Xeon).", "Together these used 3.9 vCPU-minutes."]}}